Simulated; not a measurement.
{"formula": "Sc3ZrSn2C2", "space_group": "P3m1", "property": "surface energy and work function", "of": {"face": "(0 0 0 1)", "terminations": ["Sn, with Zr at 2.43 Å beneath it as cut", "Sc, with C at 1.20 Å, Sc at 2.42 Å, Sn at 4.89 Å and Sc at 7.34 Å beneath it as cut"]}, "method": {"name": "r²SCAN on a slab", "program": "dft", "known_error": "In our r²SCAN tests, work functions were 0.2 eV too low on average and up to 0.7 (37 faces of 16 crystals), and five elements' mean surface energies within 21% of measurement; compounds' are untested."}, "notes": ["The surface stress is rough: in our test on one face of a metal, it went from 0.8 to 1.9 N/m with the mesh and the thickness.", "The cut breaks 30.4 Sc–Sn (3.16 Å) bonds per nm², for the two new faces together.", "The slab's two sides differ, so its energy and stress are their means, and any pair of numbers is in the order of the terminations.", "The slab is bare and stoichiometric. A learned potential (PET-OMat) chose its cut and starting positions, from which r²SCAN relaxed it, with its middle held. A reconstruction may have been missed, and no other thickness was tried.", "The values leave out spin–orbit coupling.", "The remaining notes are on the crystal's structure and ground state.", "r²SCAN puts grey tin, the reference for Sn, about 0.1 eV per atom too far below white tin, the metal (against the real difference in Mehl et al., arXiv:2010.07168). So a metal's formation energy can be about 0.1 eV too high for each Sn atom, as our fit to measured intermetallics also finds, with a wide scatter. That changes its energy above the hull only where elemental Sn is a competing phase."], "structure": {"cell": {"a": 3.378, "c": 14.716}, "sites": [["Sc", "1a", 0, 0, 0], ["Sc", "1a", 0, 0, 0.3344], ["Sc", "1b", "1/3", "2/3", 0.4987], ["Zr", "1b", "1/3", "2/3", 0.8328], ["Sn", "1a", 0, 0, 0.6675], ["Sn", "1b", "1/3", "2/3", 0.1666], ["C", "1c", "2/3", "1/3", 0.4174], ["C", "1c", "2/3", "1/3", 0.9148]], "relaxed_in": "r²SCAN", "starting_structure": "a calculated one from the Open Quantum Materials Database", "slab": {"atoms": 8, "thickness_A": 14.7, "surface_cell": {"a": 3.38, "b": 3.38, "gamma": 120.0}}}, "values": {"mean_surface_energy_J_per_m2": 1.74, "work_function_eV": [5.12, 4.03], "mean_tensile_surface_stress_averaged_over_directions_N_per_m": 1.0, "outer_atoms_move_out_from_slab_middle_A": [{"Sn": 0.15}, {"Sc": -0.1}]}, "ground_state": {"method": "r²SCAN", "program": "dft", "energy_above_hull_meV_per_atom": 3, "magnetic_order": "none"}, "notes_on_the_results": {"notes": ["Another cut of this face gives 1.75 J/m², as the mean of its two sides."]}, "run_times": {"this_property": ["The learned potential PET-OMat, first guess at the structure, which DFT may not use (8 atoms): 9 s on 4 vCPUs (AMD EPYC).", "The learned potential PET-OMat, screening and relaxations of candidate slabs, 3 runs (at most 112 atoms): from 51 s (1 face) to 3.2 min (14 faces) on 16 vCPUs (AMD EPYC), summing to 5.1 min.", "r²SCAN relaxation in a fixed cell, 2 runs (8 atoms, 121 k-points, cell with vacuum): 21 s (5 steps) and 22 s (4 steps) on 4 vCPUs (Intel Xeon).", "r²SCAN relaxation in a fixed cell, 2 runs (32 atoms, 33 k-points, cell with vacuum, 5 steps): 45 s to 3.1 min each on 16 vCPUs.", "r²SCAN single point, 3 runs (8 atoms): from 18 s (256 k-points, cell with vacuum) to 28 s (1,280 k-points) on 4 vCPUs (Intel Xeon), summing to 66 s.", "r²SCAN single point, 4 runs: from 35 s (8 atoms, 1,472 k-points) to 2.2 min (32 atoms, 64 k-points, cell with vacuum) on 16 vCPUs, summing to 4.6 min.", "Together these used 3.7 vCPU-hours.", "These runs were for 4 cuts of its faces together."]}}